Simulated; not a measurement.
{"formula": "In4AsP3", "space_group": "P-43m", "property": "large polarons", "method": {"name": "r²SCAN+rVV10, by Fröhlich's model and Feynman's solution of it, from the band masses, the Born charges and the vibrations at Γ, with the response to a field in r²SCAN", "program": "dft", "known_error": "In our tests on six simple semiconductors and halides, the electrons' coupling lay within 20% of the value that follows from measurements in five (listed by Devreese, arXiv:cond-mat/0004497) and was half of it in CuCl (whose measured phonon we took from memory), and holes, edges of d or f bands and compounds of Pb, Bi or Po weren't tested."}, "notes": ["Spin–orbit coupling is left out. Where the edge is made of the p, d or f levels of In or As, it can change a mass severalfold, and the other values change with the mass.", "Masses are in electron masses, at the polar phonons' energy from each band edge, and α is the Fröhlich coupling. The model leaves out short-range forces, which can trap a carrier whatever its α."], "caution": "Some of these results are doubtful; see the notes after them.", "values": {"electron_frohlich_coupling": 0.099, "electron_polaron_binding_meV": 3.9, "electron_polaron_mass_m_e": 0.061, "hole_frohlich_coupling": 0.265, "hole_polaron_binding_meV": 10, "hole_polaron_mass_m_e": 0.51, "mean_longitudinal_polar_phonon_meV": 39}, "structure": {"cell": {"a": 5.934}, "sites": [["In", "4e", 0.2539, 0.2539, 0.2539], ["As", "1a", 0, 0, 0], ["P", "3c", 0, 0.5, 0.5]], "relaxed_in": "r²SCAN+rVV10", "starting_structure": "an ordered model of a disordered alloy, made by putting other elements into a structure from the Materials Project or the Crystallography Open Database and relaxing it with the learned potential PET-OMat"}, "ground_state": {"method": "r²SCAN+rVV10", "program": "dft", "energy_above_hull_meV_per_atom": 4, "magnetic_order": "none"}, "notes_on_the_results": {"notes": ["ε∞ is 10.25 and ε₀ is 13.1, and 1/ε∞ − 1/ε₀, as a mean over directions, is 0.0215. The longitudinal polar modes that screen most lie between 28 and 41 meV.", "Electrons, at Γ: the conductivity mass is 0.060, and α uses ⟨√m⟩² = 0.060. Summed over the polar modes, α is 0.10, and with a mean phonon of 39 meV the length √(ħ/2mω) is 40.2 Å. The polaron is bound by 3.9 meV, and its mass is 0.061.", "Holes, at Γ: the conductivity mass is 0.48, and α uses ⟨√m⟩² = 0.43, over 3 bands. Summed over the polar modes, α is 0.26, and with a mean phonon of 39 meV the length √(ħ/2mω) is 15.0 Å. The polaron is bound by 10.4 meV, and its mass is 0.51. By direction and band, the masses run from about 0.052 to 2.0 or more, so one mass stands for them only roughly.", "With so narrow a calculated gap, ε∞ and a light band's mass can be far off, and the polarons' values with them.", "The remaining notes are on the crystal's structure and ground state.", "At its size, the gap in r²SCAN+rVV10 is typically 20 to 40% too narrow, by our tests, and can be under half the real one."]}, "run_times": {"this_property": ["r²SCAN+rVV10 finite-difference Γ-point phonons with their ground state (8 atoms, 108 k-points): 24 s on 16 vCPUs (AMD EPYC).", "r²SCAN DFPT permittivity and Born charges with their ground state (8 atoms, 108 k-points, 108-point k-mesh for the density and further k-points of its own for the field's response): 52 s on 4 vCPUs (AMD EPYC).", "r²SCAN+rVV10 single point with band energies (8 atoms, 108 k-points, bands at 49 k-points): 13 s on 4 vCPUs (AMD EPYC).", "Together these used 11 vCPU-minutes."]}}